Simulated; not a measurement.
{"formula": "CaYS2", "space_group": "P4/mmm", "property": "Bader charges", "method": {"name": "r²SCAN, with Bader's analysis of the density", "program": "our DFT code", "known_error": "In our tests on over 100 crystals, our DFT code's and VASP's mean charges of an element differed by 0.01 e in the median, and by about 0.3 e at most, in perchlorates, where our DFT code's match a calculation with all the electrons."}, "notes": ["Sites are numbered by element in the order of the structure's list, and are given only where an element's atoms differ by 0.05 e or more.", "A Bader charge is not an oxidation state: in a salt it's usually smaller, and in an alloy it also counts how the atoms share the space.", "Our own script averages the atoms' charges, and gives any maximum of the density on a bond between two like atoms of a non-metal or metalloid to those atoms.", "Electrons between the atoms, as in an electride, count as an atom's unless the density has a maximum there."], "values": {"mean_charges_e": {"Ca": 1.44, "Y": 1.8, "S": -1.62}, "charges_of_unlike_sites_e": {"S1": -1.66, "S2": -1.58}, "mean_basin_volumes_Å3": {"Ca": 12.8, "Y": 15.7, "S": 29.3}}, "structure": {"cell": {"a": 3.948, "c": 5.588}, "sites": [["Ca", "1a", 0, 0, 0], ["Y", "1d", 0.5, 0.5, 0.5], ["S", "1b", 0, 0, 0.5], ["S", "1c", 0.5, 0.5, 0]], "relaxed_in": "r²SCAN", "starting_structure": "a calculated one, made by putting other elements into a structure from the Materials Project or the Crystallography Open Database and relaxing it with the learned potential PET-OMat"}, "ground_state": {"method": "r²SCAN", "program": "our DFT code", "energy_above_hull_meV_per_atom": 20, "magnetic_order": "none"}, "run_times": {"this_property": ["Our DFT code, r²SCAN single point with Bader charges (4 atoms, 2,304 k-points): 14 s on 4 vCPUs (AMD EPYC)."]}}